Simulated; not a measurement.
{"formula": "Na2Ag2HfSe4", "space_group": "C2/m", "property": "relaxed structure and formation energy", "method": {"name": "r²SCAN", "program": "dft", "known_error": "On compounds other than oxides and halides in our tests, it missed measured formation enthalpies by 0.06 eV per atom and volumes by 1.6% on average. Its competing phases and elements may have used any of our builds. Put on one zero, their energies agreed within 0.13 meV per atom in nine of ten, but about one magnetic run in fifty ended in another state."}, "notes": ["A learned potential took the relaxation's first steps, and DFT finished it. No distortion of lower symmetry was looked for, except any that an order of spins or orbitals brings, so the crystal may be unstable against one.", "The values with spin–orbit coupling rest on a further run, with no atom moved. All the others leave it out.", "The hull is built from a list of measured and predicted phases of these elements, in the same method. Most of those were relaxed by a learned potential and then loosely by DFT, which in a few left the potential's cell as it was.", "In our tests the cohesive energies of 22 transition metals missed by 0.4 eV per atom on average, and a compound carries its elements' errors in proportion.", "A label such as Se1 counts that element's sites, in the structure's order.", "The formation energy is relative to bcc Na, fcc Ag, hcp Hf and trigonal Se.", "Our list of phases has no other structure of this formula, so none was compared.", "r²SCAN puts Cu's and Ag's filled d levels too high, so such a compound's gap is typically 0.6 to 1.1 eV too narrow, and can close."], "caution": "Some of these results are doubtful; see the notes after them.", "values": {"formation_energy_eV_per_atom": -0.994, "energy_above_hull_meV_per_atom": 73, "cohesive_energy_eV_per_atom": 3.7, "band_gap_eV": 0.67, "gap_is_direct": true, "least_direct_gap_eV": 0.67, "density_g_per_cm3": 5.99, "volume_Å3_per_atom": 23.3, "magnetic_order": "none", "formation_energy_with_spin_orbit_eV_per_atom": -0.992, "band_gap_with_spin_orbit_eV": 0.65, "least_direct_gap_with_spin_orbit_eV": 0.65, "dimensions_of_bonding": 3, "is_polar": false, "nearest_neighbours_Å": {"Ag–Se": 2.59, "Hf–Se": 2.72, "Na–Se": 2.95}, "neighbours": {"Na": "5 Se (2 at 2.95, 1 at 3.05 and 2 at 3.06 Å)", "Ag": "4 Se (1 at 2.59, 2 at 2.73 and 1 at 2.74 Å) and 2 Ag at 2.80 Å [AgSe₄, with angles of 94, 99, 118 and 123°]", "Hf": "6 Se (2 at 2.72 and 4 at 2.74 Å) [HfSe₆ octahedron, angles 84 to 96°]", "Se1": "1 Hf at 2.72 Å, 3 Ag (2 at 2.73 and 1 at 2.74 Å) and 3 Na (2 at 2.95 and 1 at 3.05 Å)", "Se2": "1 Ag at 2.59 Å, 2 Hf at 2.74 Å and 2 Na at 3.06 Å"}, "shortest_distances_of_other_pairs_Å": {"Na–Ag": 3.46, "Ag–Hf": 3.55, "Na–Hf": 3.79, "Na–Na": 3.98, "Hf–Hf": 3.98}, "lowest_mixture_of_other_formulas": [{"formula": "Na2HfSe3", "space_group": "C2/m", "share_of_atoms": 0.667, "formation_energy_eV_per_atom": -1.535, "structure_is_by_analogy": true}, {"formula": "Ag2Se", "space_group": "P2_12_12_1", "share_of_atoms": 0.333, "formation_energy_eV_per_atom": -0.132, "structure_is_from": "the Materials Project"}], "energy_above_that_mixture_meV_per_atom": 73}, "structure": {"cell": {"a": 15.444, "b": 3.983, "c": 7.71, "beta": 117.86}, "sites": [["Na", "4i", 0.1508, 0, 0.554], ["Ag", "4i", 0.3214, 0, 0.0463], ["Hf", "2a", 0, 0, 0], ["Se", "4i", 0.1987, 0, 0.2128], ["Se", "4i", 0.49, 0, 0.748]], "relaxed_in": "r²SCAN", "before_relaxation": {"source": "a calculated one from the Alexandria database", "space_group": "C2/m", "cell": {"a": 15.442, "b": 4.01, "c": 7.707, "beta": 116.95}, "sites": [["Na", "4i", 0.1491, 0, 0.5606], ["Ag", "4i", 0.323, 0, 0.044], ["Hf", "2a", 0, 0, 0], ["Se", "4i", 0.1978, 0, 0.2139], ["Se", "4i", 0.4897, 0, 0.7469]]}}, "notes_on_the_results": {"notes": ["With a gap as narrow as this crystal's, r²SCAN can put the wrong valley lowest, as it does in Ge.", "Through its 5 Se, Na shares a face with 1 Hf, edges with 4 Na and 1 Ag, and corners with 9 Ag and 4 Hf. Through its 4 Se, Ag shares edges with 1 Na, 2 Ag and 2 Hf, and corners with 9 Na, 2 Ag (Ag–Se–Ag 94°) and 1 Hf. Through its 6 Se, Hf shares faces with 2 Na, edges with 4 Ag and 2 Hf, and corners with 8 Na and 2 Ag.", "No moments survive from a start with parallel spins.", "The band gap is direct, at Γ."]}, "run_times": {"relaxation_and_ground_state": ["The learned potential PET-MAD, first guess at the structure, which DFT may not use (9 atoms): 19 s on 4 vCPUs (Intel Xeon).", "r²SCAN single point, 4 runs (9 atoms): from 13 s (60 k-points) to 35 s (192 k-points) on 4 vCPUs (Intel Xeon), summing to 98 s.", "r²SCAN relaxation (9 atoms, 96 k-points, 6 steps): 6 s on 16 vCPUs (AMD EPYC).", "r²SCAN single point with band energies (9 atoms, 120 k-points, bands at 180 k-points): 18 s on 16 vCPUs (Intel Xeon).", "r²SCAN single point with band energies (9 atoms, 120 k-points, bands at 5 k-points): 24 s on 4 vCPUs (Intel Xeon).", "r²SCAN+SOC single point with band energies (9 atoms, 60 k-points, bands at 9 k-points): 15 s on 16 vCPUs (Intel Xeon).", "Together these used 20 vCPU-minutes."]}}